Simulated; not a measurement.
{"material": "amorphous Ga₉₁Mg₉ oxide", "nominal_atomic_percent": {"Ga": 37.07, "Mg": 3.67, "O": 59.27}, "how_its_cells_were_made": "The learned potential PET-MAD-S 1.6 cooled 6 melts of about 102 atoms (starting temperature 2700 to 3100 K) at 60 to 69 K/ps, with its pressure corrected to DFT's, to 45% of their starting temperature, and then to 300 K in a few ps. VASP, in r²SCAN+rVV10 without spin, then relaxed each glass's atoms and volume at 0 K. Springs kept the hot anions from pairing. So fast a quench leaves more disorder than a real glass has, and the composition may really crystallise or unmix.", "cell": "Number 6 of 6. One cell's values scatter about the glass's.", "atoms_in_the_cell": {"Ga": 38, "Mg": 3, "O": 60}, "structure": {"method": "A learned potential's quench, last relaxed in r²SCAN+rVV10 by our DFT code.", "cubic_cell_side_angstrom": 10.707, "positions_angstrom": {"Ga": [[9.76, 7.7, 9.62], [4.53, 2.85, 10.5], [9.88, 3.61, 5.47], [8.25, 8.7, 6.73], [3.69, 7.85, 3.26], [9.88, 2.95, 1.8], [2.24, 8.08, 0.43], [0.15, 6.55, 6.97], [5.77, 0.23, 1.45], [6.44, 7.81, 8.62], [9.97, 7.72, 1.73], [5.68, 5.41, 6.93], [4.28, 0.65, 4.4], [7.76, 2.9, 7.69], [5.01, 2.08, 6.88], [1.93, 10.28, 3.27], [1.62, 2.94, 10.39], [2.8, 0.32, 0.3], [7.69, 2.24, 0.16], [6.48, 4.46, 1.63], [2.59, 8.08, 8.25], [5.74, 0.23, 9.29], [1.05, 5.44, 3.77], [4.37, 5.87, 10.1], [5.11, 9.34, 6.49], [4.16, 3.95, 4.26], [0.75, 10.43, 9.07], [0.31, 9.79, 6.16], [8.75, 10.29, 0.34], [9.18, 6.6, 4.48], [6.59, 6.45, 3.74], [9.79, 0.1, 3.12], [2.79, 4.44, 8.09], [8.09, 0.73, 5.64], [3.15, 6.59, 5.84], [1.53, 2.14, 7.12], [1.32, 2.53, 3.77], [6.91, 7.69, 0.87]], "Mg": [[9.96, 4.19, 9.11], [6.9, 3.53, 4.71], [6.88, 9.31, 3.73]], "O": [[6.5, 6.28, 1.91], [8.5, 2.47, 4.97], [7.43, 0.46, 9.95], [0.49, 7.51, 0.34], [6.48, 7.0, 6.99], [1.14, 0.34, 7.34], [3.11, 2.12, 0.77], [2.67, 1.23, 3.71], [5.52, 0.02, 3.22], [1.1, 3.38, 8.45], [10.49, 6.66, 3.1], [0.68, 2.48, 5.53], [8.22, 0.04, 3.94], [5.01, 2.41, 4.9], [5.96, 2.03, 0.92], [5.5, 9.41, 8.32], [0.05, 3.62, 0.3], [6.97, 1.31, 7.04], [3.75, 8.07, 6.78], [3.04, 4.13, 9.94], [9.76, 9.54, 1.79], [8.98, 1.29, 1.09], [2.35, 6.79, 4.22], [1.35, 1.1, 10.06], [8.2, 8.28, 8.53], [6.82, 9.45, 5.79], [0.23, 1.48, 2.66], [7.02, 9.49, 1.31], [5.0, 1.88, 8.87], [5.33, 7.72, 4.08], [4.49, 5.34, 8.29], [8.11, 3.65, 1.52], [5.7, 4.35, 3.31], [5.81, 7.17, 10.17], [3.3, 9.44, 4.13], [9.54, 7.61, 6.0], [2.95, 7.0, 9.7], [4.59, 10.5, 0.08], [2.09, 9.82, 1.5], [9.29, 10.3, 6.57], [5.33, 4.48, 0.21], [9.97, 9.64, 9.72], [4.39, 0.31, 6.23], [0.95, 8.35, 7.26], [8.04, 7.73, 3.52], [2.01, 5.92, 7.15], [4.44, 5.32, 5.52], [3.25, 2.92, 7.0], [10.61, 3.88, 3.35], [7.77, 5.36, 4.7], [6.33, 3.72, 6.77], [9.33, 3.7, 7.23], [8.08, 3.3, 9.44], [0.42, 9.99, 4.32], [8.66, 7.37, 0.41], [2.27, 9.42, 9.54], [10.2, 6.18, 8.65], [10.65, 5.4, 5.41], [2.44, 4.07, 3.69], [3.48, 7.34, 1.56]]}}, "density": {"method": "The volume that VASP's r²SCAN+rVV10 gave after the learned potential's quench.", "known_error": "It was 4% from the measured density (root mean square) in 45 oxide glasses and dense films.", "g_per_cm3": 4.98}, "thermal_conductivity": {"method": "Calculated by the harmonic theory of Allen and Feldman, in r²SCAN+rVV10 without spin, by our plane-wave PAW DFT code. That relaxed the cell's atoms again at its volume, to 0.003 eV/Å, and found its force constants by perturbation theory, at 500 eV and Γ. They were interpolated to 4×4×4 wavevectors, with the long-ranged forces of the Born charges. A mode's diffusivity sums its couplings to the others by the heat flux, and we gave that sum's delta function a Gaussian's standard deviation of 1.1 meV, which is four spacings of the lower half of the modes. The modes have Bose–Einstein statistics, and the structure is frozen at every temperature. Anharmonicity, the long free paths of sound waves, any electrons' heat and a film's interfaces are left out.", "known_error": "It usually reads low, and it failed its check on films. For about 55 bulk oxide glasses at room temperature, it gave a median 0.8 of the measured value, and 0.65 to 1.1 for eight in ten. About a quarter of those were measured as diffusivities, which we multiplied by our own heat capacities. For 19 oxide and nitride films the median was 0.8 too, but that range was 0.5 to 1.6, and it predicted the changes between one laboratory's films no better than assuming none. In–Zn and In–Ga–Zn oxides read 0.45 to 0.75, and no oxide of Hf or Zr could be checked. Other temperatures are nearly unchecked, and the cold values can be much lower still, as Si₃N₄'s was at 100 K.", "at_300_k_w_per_m_k": 0.902, "along_x_y_and_z_at_300_k_w_per_m_k": [0.943, 0.881, 0.883], "by_temperature_w_per_m_k": {"100 K": 0.487, "150 K": 0.658, "200 K": 0.771, "250 K": 0.848, "300 K": 0.902, "400 K": 0.97, "500 K": 1.01, "600 K": 1.03}}, "dielectric_response": {"method": "Perturbation theory in r²SCAN+rVV10 by our DFT code, on a shifted 2×2×2 mesh, with the ions' part from the harmonic modes at Γ. One soft mode can dominate that part in a cell.", "known_error": "These weren't themselves checked against measurements. In 356 oxide cells both constants were a median 2% above those of a method in VASP, whose static constant erred by about 25% against measured oxides. That one was 1.6 to 1.8 times too high for five of nine films with much La or Zr, and only 0.4 to 0.6 of the four highest measured constants, those of Nb₂O₅, SrTa₂O₆, LaLuO₃ and a bismuth borate.", "electronic_dielectric_constant": 3.45, "static_dielectric_constant": 10.3, "mean_born_charges_e": {"Ga": 2.92, "Mg": 2.09, "O": -1.95}}, "run_times": ["r²SCAN+rVV10 relaxation, perturbation theory with a field and Allen–Feldman sums in our DFT code (101 atoms): 614 s on 16 vCPUs (AMD EPYC)."]}